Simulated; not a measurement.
{"formula": "LaMgAu4Ga2", "space_group": "R-3m", "property": "Mössbauer parameters", "of": {"nucleus": "197Au"}, "method": {"name": "r²SCAN", "program": "dft", "known_error": "Those of linear gold(I) were 11 to 38% too small, and those of square-planar gold(III) up to 1.9 mm/s off, most of all where the measured one is near zero."}, "notes": ["Spin–orbit coupling is left out, which can move the gradients at and beside Au. In our tests it moved some heavy elements' by next to nothing, and Bi's in Bi₂Se₃ by over half.", "The line was fitted to shifts from −1.47 to +2.45 mm/s, so one outside that range may be further off."], "caution": "Some of these results are doubtful; see the notes after them.", "structure": {"cell": {"a": 4.512, "c": 26.95}, "sites": [["La", "3a", 0, 0, 0], ["Mg", "3b", 0, 0, 0.5], ["Au", "6c", 0, 0, 0.1347], ["Au", "6c", 0, 0, 0.3983], ["Ga", "6c", 0, 0, 0.2421]], "relaxed_in": "r²SCAN", "starting_structure": "a calculated one from the Alexandria database"}, "values": {"sites": {"Au1": {"isomer_shift_mm_per_s": null, "quadrupole_splitting_mm_per_s": -0.18, "Vzz_1e21_V_per_m2": -1.68, "asymmetry": 0, "Vzz_axis": "along c (towards a neighbouring Ga)"}, "Au2": {"isomer_shift_mm_per_s": null, "quadrupole_splitting_mm_per_s": 1.29, "Vzz_1e21_V_per_m2": 12.2, "asymmetry": 0, "Vzz_axis": "along c (towards a neighbouring Mg)"}}}, "ground_state": {"method": "r²SCAN", "program": "dft", "energy_above_hull_meV_per_atom": 83, "magnetic_order": "none"}, "notes_on_the_results": {"notes": ["The parameters are for atoms at rest. Velocities are for the γ ray of 77.3 keV. The splitting has the sign of eQVzz, for the ground level's tabulated quadrupole moment Q of +547 mb (Stone, IAEA, INDC(NDS)-0833, 2021). A site's number counts its element's sites in the structure's order.", "At Au1 the isomer shift comes out as +2.99 mm/s.", "At Au1, a coarser mesh of k-points changes the quadrupole splitting by 0.01 mm/s.", "At Au2 the isomer shift comes out as +5.92 mm/s.", "By Löwdin's projections in the DFT code, Au1's d orbitals hold 9.72 electrons, and dxy + dx²−y² − (dxz + dyz)/2 − dz² is +0.01, with z along the axis of Vzz; Au2's d orbitals hold 9.61 electrons, and dxy + dx²−y² − (dxz + dyz)/2 − dz² is −0.04, with z along the axis of Vzz. These counts move charge from anions to cations, so they compare only between sites with like neighbours, and to about 0.03 electron. A positive imbalance makes Vzz more positive, but uneven p orbitals, which aren't counted, often outweigh it.", "The isomer shift is against a source in Pt, from the density at the nucleus by a straight line that is fitted to the measured shifts of 12 sites. It misses those by nearly a fifth of their range, so the shift isn't given as a value."]}, "run_times": {"this_property": ["r²SCAN single point with electric field gradients (8 atoms, 2,700 k-points): 93 s on 4 vCPUs (Intel Xeon).", "r²SCAN single point with electric field gradients on a coarser k-mesh as a check (8 atoms, 1,372 k-points): 50 s on 4 vCPUs (Intel Xeon).", "r²SCAN single point (8 atoms, 722 k-points): 31 s on 4 vCPUs (AMD EPYC).", "Together these used 12 vCPU-minutes."]}}